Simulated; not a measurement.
{"formula": "NiCuH", "space_group": "P4/mmm", "property": "relaxed structure and formation energy", "method": {"name": "r²SCAN", "program": "dft", "known_error": "On compounds other than oxides and halides in our tests, it missed measured formation enthalpies by 0.06 eV per atom and volumes by 1.6% on average. Its competing phases and elements may have used any of our builds. Put on one zero, their energies agreed within 0.13 meV per atom in nine of ten, but about one magnetic run in fifty ended in another state."}, "notes": ["A learned potential took the relaxation's first steps, and DFT finished it. No distortion of lower symmetry was looked for, except any that an order of spins or orbitals brings, so the crystal may be unstable against one.", "The hull is built from a list of measured and predicted phases of these elements, in the same method. Most of those were relaxed by a learned potential and then loosely by DFT, which in a few left the potential's cell as it was.", "In our tests the cohesive energies of 22 transition metals missed by 0.4 eV per atom on average, and a compound carries its elements' errors in proportion.", "The states at the Fermi level are averaged over about 0.1 eV.", "The formation energy leaves out zero-point energy, which matters with so much hydrogen.", "The formation energy is relative to ferromagnetic fcc Ni, fcc Cu and H₂ molecules.", "Our list of phases has no other structure of this formula, so none was compared."], "structure": {"cell": {"a": 2.525, "c": 3.771}, "sites": [["Ni", "1a", 0, 0, 0], ["Cu", "1d", 0.5, 0.5, 0.5], ["H", "1c", 0.5, 0.5, 0]], "relaxed_in": "r²SCAN", "before_relaxation": {"source": "a calculated one, made by putting other elements into a structure from the Materials Project or the Crystallography Open Database and relaxing it with the learned potential PET-OMat", "space_group": "P4/mmm", "cell": {"a": 2.546, "c": 3.815}, "sites": [["Ni", "1a", 0, 0, 0], ["Cu", "1d", 0.5, 0.5, 0.5], ["H", "1c", 0.5, 0.5, 0]]}}, "values": {"formation_energy_eV_per_atom": -0.002, "energy_above_hull_meV_per_atom": 8, "cohesive_energy_eV_per_atom": 3.63, "band_gap_eV": 0.0, "states_at_fermi_level_per_eV_per_atom": 0.23, "unenhanced_sommerfeld_coefficient_mJ_per_K2_per_mol_of_atoms": 0.53, "density_g_per_cm3": 8.51, "volume_Å3_per_atom": 8.02, "magnetic_order": "none", "dimensions_of_bonding": 3, "is_polar": false, "nearest_neighbours_Å": {"Ni–H": 1.79, "Cu–H": 1.89}, "neighbours": {"Ni": "4 H at 1.79 Å, 4 Ni at 2.53 Å and 8 Cu at 2.60 Å", "Cu": "2 H at 1.89 Å (180° apart), 4 Cu at 2.53 Å and 8 Ni at 2.60 Å", "H": "4 Ni at 1.79 Å and 2 Cu at 1.89 Å [HNi₄Cu₂ octahedron]"}, "lowest_mixture_of_other_formulas": [{"formula": "Ni3H4", "space_group": "Pm-3m", "share_of_atoms": 0.583, "formation_energy_eV_per_atom": -0.017, "structure_is_from": "Alexandria"}, {"formula": "Cu", "share_of_atoms": 0.333}, {"formula": "Ni", "share_of_atoms": 0.083}], "energy_above_that_mixture_meV_per_atom": 8}, "notes_on_the_results": {"notes": ["Through its 4 H, Ni shares edges with 4 Ni, and corners with 4 Ni (Ni–H–Ni 180°). That count leaves out Cu.", "No lower state came from starting with parallel spins."]}, "run_times": {"relaxation_and_ground_state": ["r²SCAN single point, 4 runs (3 atoms): from 3 s (1,280 k-points, spin-polarised, light settings) to 5 s (384 k-points, spin-polarised) on 4 vCPUs, summing to 14 s.", "r²SCAN relaxation (3 atoms, 1,536 k-points, 10 steps): 6 s on 4 vCPUs (AMD EPYC).", "r²SCAN relaxation (3 atoms, 8,664 k-points, 5 steps): 29 s on 16 vCPUs (Intel Xeon).", "r²SCAN single point with band energies (3 atoms, 1,694 k-points, bands at 655 k-points): 4 s on 4 vCPUs (AMD EPYC).", "Together these used 9.3 vCPU-minutes."]}}